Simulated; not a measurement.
{"formula": "Hf5Ti5Sn6", "space_group": "Amm2", "property": "plasma frequency and Fermi velocity", "method": {"name": "r²SCAN", "program": "The DFT code and BoltzTraP2 26.3.1", "known_error": "In our tests on 28 metals, its plasma frequencies missed the measured ones by 13% in the median and were mostly too high, most of all in the magnets Fe and FeSn, at 1.7 and 2.6 times the measured."}, "notes": ["BoltzTraP2 interpolated the bands from 771 irreducible k-points. The sums over the Fermi surface are at 300 K, without spin–orbit coupling. The plasma frequency is Drude's, unscreened. All electrons are taken to have one mean free path λ, which isn't calculated. Correlations that make electrons heavier are left out."], "values": {"plasma_frequency_eV": 2.14, "rms_fermi_velocity_1e5_m_per_s": 2.48, "resistivity_times_mean_free_path_1e-16_ohm_m2": 28.3, "lowest_plasma_frequency_eV": 1.81, "highest_plasma_frequency_eV": 2.67, "resistivity_times_mean_free_path_along_best_axis_1e-16_ohm_m2": 19.9, "resistivity_times_mean_free_path_along_worst_axis_1e-16_ohm_m2": 36.0}, "structure": {"cell": {"a": 5.516, "b": 14.084, "c": 8.305}, "sites": [["Hf", "2a", 0, 0, 0], ["Hf", "4d", 0, 0.1172, 0.3598], ["Hf", "4e", 0.5, 0.1189, 0.1264], ["Ti", "2b", 0.5, 0, 0.4992], ["Ti", "8f", 0.2503, 0.1681, 0.747], ["Sn", "2a", 0, 0, 0.6426], ["Sn", "2b", 0.5, 0, 0.8438], ["Sn", "4d", 0, 0.2015, 0.044], ["Sn", "4e", 0.5, 0.1959, 0.4472]], "relaxed_in": "r²SCAN", "starting_structure": "a calculated one from the Alexandria database"}, "ground_state": {"method": "r²SCAN", "program": "dft", "energy_above_hull_meV_per_atom": 0, "magnetic_order": "none"}, "notes_on_the_results": {"notes": ["The plasma frequency is 2.67 eV along a, 1.83 along c and 1.81 along b, with a root mean square of 2.14. On their own k-mesh, these sums have 0.58 states per eV and atom at the Fermi level.", "The resistivity times λ is 19.9 × 10⁻¹⁶ Ω m² along a, 35.6 along c and 36.0 along b, with a harmonic mean of 28.3."]}, "run_times": {"this_property": ["r²SCAN single point with band energies, 7 runs (16 atoms, 175 k-points): from 17 s (bands at 52 k-points) to 2.5 min (bands at 320 k-points) on 16 vCPUs, summing to 9.2 min.", "BoltzTraP2, band interpolation and Boltzmann transport, 4 runs (16 atoms): from 3 s (10 bands, 115 irreducible k-points) to 7 s (10 bands, 295 irreducible k-points) on 4 vCPUs (Intel Xeon), summing to 19 s.", "Together these used 2.5 vCPU-hours."]}}